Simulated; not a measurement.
{"material": "amorphous Si₇₀B₂₄Zr₆ oxynitride with 22% N", "family": "silicate glasses and oxynitrides", "design": {"base": "Si", "second": "Zr", "second_percent": 6, "third": "B", "third_percent": 24, "fourth": null, "fourth_percent": 0, "nitrogen": 22}, "nominal_atomic_percent": {"B": 8.91, "N": 13.83, "O": 49.04, "Si": 25.99, "Zr": 2.23}, "method": "One cell of this glass, which learned potentials quenched from the melt and DFT then relaxed. One cell's values scatter about the glass's. Springs kept the hot anions from pairing. So fast a quench leaves more disorder than a real glass has, and the composition may really crystallise or unmix. VASP then calculated the cells in r²SCAN+rVV10 at one k-point, without spin. A cell counts as relaxed if no force is over 0.15 eV/Å. A learned potential proposes how the ions follow a strain or a field, and directions in which it slides are pinned. That can leave one cell's modulus a fifth too high. The moduli are Voigt's averages, an upper bound. Neighbours are counted within 1.32 times the cation's usual distance to its three nearest anions, and their means are over the cations. The mean bond length averages each kind of bond's median. The formation energy is from the elements' crystals and molecules, whose runs had their own cutoff and k-meshes, with no correction. The electrons' responses are plain r²SCAN's. The spectrum is of independent electrons on a finer mesh, with the empty bands raised by HSE06's shift. Tauc's line is fitted where α is 30,000 to 200,000 per cm, and no gap is given where it ends well below the cells' lowest transitions. The index is at 633 nm, from ε∞ in a finite field, with that spectrum's dispersion.", "check_against_measurements": {"summary": "Against measurements on dense films and bulk glasses of oxides and oxynitrides, this method's mean error, and its root-mean-square error in a change, were: density 1% low and 5% (45 cases); Young's modulus 18% low and 21% (29 cases); index 1% high and 3% (34 cases); dielectric constant κ 3% low and 37% (76 cases); Tauc gap 13% low and 23% (31 cases, and 1 with no value). Over amorphous materials of all sorts, they were 1% high and 2% for 50 bond lengths, and 1% high and 13% for 53 coordination numbers. No formation energy or thermal conductivity was compared.", "properties": {"density": {"bar": "met", "least_change_taken_as_resolved": "12%"}, "Young's modulus": {"bar": "missed, with an error in a change of 21% (23% among films), against a bar of 11% and 64% for predicting no change", "least_change_taken_as_resolved": "26%"}, "refractive index": {"bar": "missed, with an error in a change of 4.1% among films, against a bar of 3.5% and 19% for predicting no change", "least_change_taken_as_resolved": "7%"}, "dielectric constant κ": {"bar": "missed, with an error in a change of 37% (45% among films), against a bar of 15% and 90% for predicting no change", "least_change_taken_as_resolved": "57%"}, "Tauc gap": {"bar": "missed, with an error in a change of 23%, against a bar of 9% and 39% for predicting no change", "least_change_taken_as_resolved": "26%"}, "mean bond length": {"bar": "missed, with an error in a change of 2.7% among films, against a bar of 2% and 22% for predicting no change", "least_change_taken_as_resolved": "4%"}, "mean coordination number": {"bar": "missed, with an error in a change of 13% (15% among films), against a bar of 10% and 69% for predicting no change", "least_change_taken_as_resolved": "17%"}}}, "caution": "Some of these results are doubtful; see the notes after them.", "atoms_in_the_cell": {"B": 9, "N": 13, "O": 48, "Si": 25, "Zr": 2}, "density_g_per_cm3": 2.566, "youngs_modulus_gpa": 79.461, "mean_coordination": 3.722, "mean_bond_length_angstrom": 1.633, "formation_energy_ev_per_atom": -2.378, "bulk_modulus_gpa": 57.559, "shear_modulus_gpa": 31.286, "failures": [], "structure_from_the_learned_potential": {"cubic_cell_side_angstrom": 10.801, "positions_angstrom": {"B": [[9.386, 7.518, 7.164], [7.712, 6.049, 3.707], [1.857, 2.91, 10.756], [5.472, 9.321, 7.136], [1.6, 5.224, 2.422], [7.972, 1.96, 2.958], [9.024, 4.035, 2.652], [4.494, 2.106, 7.257], [8.163, 5.75, 8.183]], "N": [[4.409, 5.854, 10.791], [0.667, 3.564, 10.322], [8.6, 8.197, 0.332], [0.01, 9.102, 2.017], [7.782, 4.528, 7.943], [5.051, 1.87, 5.915], [10.408, 3.432, 7.497], [8.526, 5.181, 3.269], [4.977, 3.307, 7.939], [8.693, 7.009, 8.372], [6.224, 8.462, 6.253], [4.177, 7.384, 4.556], [0.618, 0.556, 3.816]], "O": [[4.225, 8.961, 7.489], [2.206, 4.156, 7.72], [5.653, 5.614, 5.927], [0.84, 5.571, 1.375], [5.992, 10.531, 7.558], [10.695, 7.773, 7.269], [0.892, 5.643, 6.087], [3.483, 8.274, 9.891], [6.625, 9.381, 1.809], [1.177, 1.532, 8.842], [2.272, 7.241, 7.846], [3.734, 10.143, 5.227], [3.152, 3.458, 10.524], [2.39, 9.262, 3.244], [7.821, 1.862, 7.439], [9.457, 2.058, 9.455], [7.921, 10.759, 9.215], [9.92, 5.797, 10.249], [6.731, 2.512, 2.629], [9.675, 0.002, 0.294], [8.366, 10.182, 6.64], [4.92, 5.47, 2.683], [7.617, 1.773, 0.322], [5.538, 0.224, 3.675], [8.071, 0.612, 2.916], [1.458, 0.683, 6.396], [8.777, 7.698, 5.962], [3.957, 2.945, 2.352], [6.024, 8.178, 10.25], [2.132, 1.792, 0.752], [6.88, 6.927, 4.183], [7.661, 9.378, 4.21], [9.016, 2.761, 3.208], [3.589, 4.465, 4.54], [1.791, 8.18, 5.488], [6.677, 6.668, 1.377], [9.518, 4.031, 1.362], [3.576, 1.263, 7.862], [5.091, 1.711, 0.513], [10.697, 8.433, 10.048], [3.013, 1.731, 4.306], [1.18, 3.043, 5.349], [8.097, 3.522, 5.679], [6.229, 4.108, 0.713], [2.012, 9.918, 8.395], [2.35, 6.193, 3.018], [4.815, 6.46, 8.422], [1.669, 3.892, 2.832]], "Si": [[8.674, 0.918, 10.275], [9.488, 7.336, 9.946], [0.05, 2.675, 8.994], [7.521, 0.282, 7.694], [3.781, 5.924, 3.717], [6.926, 10.294, 3.117], [10.018, 9.224, 0.606], [5.694, 7.114, 5.341], [2.959, 8.618, 8.423], [3.055, 8.747, 4.621], [1.229, 7.161, 6.61], [5.534, 5.523, 1.172], [7.785, 8.965, 5.736], [4.747, 7.227, 9.883], [10.608, 4.747, 0.447], [2.099, 0.632, 7.869], [4.476, 0.735, 4.804], [1.004, 4.089, 6.639], [2.98, 3.285, 3.606], [1.342, 1.413, 4.973], [6.426, 2.549, 1.039], [3.683, 2.351, 0.889], [0.917, 9.977, 2.996], [6.985, 8.147, 0.772], [8.703, 3.275, 7.158]], "Zr": [[3.86, 4.739, 8.827], [6.17, 3.753, 6.281]]}}, "structure_relaxed_by_dft": {"cubic_cell_side_angstrom": 10.773, "positions_angstrom": {"B": [[9.353, 7.493, 7.127], [7.753, 6.073, 3.721], [1.85, 2.874, 10.721], [5.442, 9.293, 7.125], [1.589, 5.232, 2.4], [7.996, 1.99, 2.975], [9.037, 4.078, 2.671], [4.463, 2.089, 7.234], [8.112, 5.738, 8.166]], "N": [[4.39, 5.846, 0.022], [0.668, 3.548, 10.304], [8.594, 8.16, 0.316], [0.026, 9.037, 1.999], [7.742, 4.51, 7.94], [5.013, 1.864, 5.887], [10.375, 3.417, 7.464], [8.622, 5.232, 3.327], [4.948, 3.293, 7.901], [8.654, 7.0, 8.33], [6.21, 8.435, 6.252], [4.175, 7.376, 4.533], [0.58, 0.532, 3.8]], "O": [[4.196, 8.926, 7.474], [2.191, 4.122, 7.686], [5.616, 5.594, 5.899], [0.84, 5.58, 1.345], [5.956, 10.51, 7.537], [10.663, 7.747, 7.236], [0.887, 5.622, 6.049], [3.458, 8.252, 9.883], [6.641, 9.376, 1.794], [1.174, 1.526, 8.825], [2.261, 7.198, 7.827], [3.737, 10.11, 5.219], [3.159, 3.432, 10.487], [2.401, 9.262, 3.227], [7.771, 1.862, 7.424], [9.424, 2.052, 9.419], [7.878, 10.737, 9.218], [9.911, 5.764, 10.162], [6.747, 2.55, 2.656], [9.682, 10.761, 0.282], [8.345, 10.149, 6.655], [4.931, 5.43, 2.706], [7.632, 1.77, 0.366], [5.512, 0.24, 3.631], [8.068, 0.637, 2.924], [1.441, 0.68, 6.376], [8.754, 7.675, 5.92], [3.928, 2.945, 2.361], [6.005, 8.164, 10.237], [2.144, 1.752, 0.744], [6.869, 6.924, 4.167], [7.624, 9.382, 4.212], [9.042, 2.791, 3.212], [3.555, 4.453, 4.55], [1.792, 8.159, 5.468], [6.672, 6.652, 1.389], [9.453, 4.072, 1.347], [3.566, 1.23, 7.847], [5.101, 1.686, 0.551], [10.688, 8.395, 9.998], [2.976, 1.708, 4.278], [1.18, 3.03, 5.304], [8.068, 3.517, 5.658], [6.215, 4.095, 0.71], [1.981, 9.878, 8.373], [2.358, 6.186, 2.999], [4.81, 6.443, 8.419], [1.636, 3.896, 2.817]], "Si": [[8.663, 0.914, 10.264], [9.469, 7.305, 9.891], [0.048, 2.673, 8.965], [7.482, 0.284, 7.695], [3.779, 5.906, 3.716], [6.914, 10.295, 3.102], [10.014, 9.18, 0.588], [5.685, 7.097, 5.327], [2.934, 8.584, 8.412], [3.057, 8.725, 4.603], [1.223, 7.135, 6.582], [5.524, 5.507, 1.186], [7.764, 8.947, 5.729], [4.727, 7.209, 9.885], [10.577, 4.737, 0.434], [2.084, 0.619, 7.848], [4.456, 0.733, 4.776], [0.99, 4.07, 6.602], [2.932, 3.28, 3.609], [1.317, 1.391, 4.948], [6.43, 2.546, 1.064], [3.687, 2.336, 0.895], [0.908, 9.941, 2.974], [6.984, 8.127, 0.772], [8.664, 3.274, 7.147]], "Zr": [[3.843, 4.723, 8.804], [6.135, 3.721, 6.231]]}}, "notes_on_the_results": {"known_limit": "Over the 6 cells of amorphous Si₇₀B₂₄Zr₆ oxynitride with 22% N, 8 of the 53 B atoms have only two neighbours. The learned potential's fast quench often leaves such atoms, so boron's coordination here, and the properties that depend on it, needn't be a real glass's."}, "run_times": ["melt and quench on the learned potential PET-MAD-S 1.6 (with VASP's single points, to correct its pressure), 6 runs (97 to 102 atoms): 2,485 to 4,484 s each on 4 vCPUs (Intel Xeon).", "r²SCAN+rVV10 relaxation in VASP, 6 runs (97 to 102 atoms): 206 to 489 s each on 16 vCPUs (AMD EPYC, Intel Xeon).", "r²SCAN response to a field in VASP, 4 runs (97 to 102 atoms): 696 to 1,296 s each on 16 vCPUs (AMD EPYC, Intel Xeon).", "r²SCAN response to a field in VASP (again, by damped steps, as the Born charges had missed their sum rule), 2 runs (97 atoms): 1,379 to 2,317 s each on 16 vCPUs (AMD EPYC).", "r²SCAN+rVV10 force constants in VASP, 4 runs (97 to 102 atoms): 400 to 451 s each on 16 vCPUs (AMD EPYC, Intel Xeon).", "r²SCAN+rVV10 elastic constants in VASP, 6 runs (97 to 102 atoms): 504 to 1,819 s each on 16 vCPUs (AMD EPYC, Intel Xeon).", "HSE06 levels in VASP, 4 runs (97 to 102 atoms): 101 to 230 s each on 16 vCPUs (AMD EPYC).", "r²SCAN optical spectrum in VASP, 4 runs (97 to 102 atoms): 322 to 782 s each on 16 vCPUs (AMD EPYC, Intel Xeon)."]}